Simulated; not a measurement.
{"formula": "Cd2Zn2Te3Se", "space_group": "C2", "property": "relaxed structure and formation energy", "method": {"name": "r²SCAN+rVV10", "program": "dft", "known_error": "On compounds with a large volume per atom in our tests, it missed measured formation enthalpies by 0.06 eV per atom and volumes by 1.7% on average. Its competing phases and elements may have used one too. Put on one zero, their energies agreed within 0.13 meV per atom in nine of ten, but about one magnetic run in fifty ended in another state."}, "notes": ["A learned potential took the relaxation's first steps, and DFT finished it. No distortion of lower symmetry was looked for, except any that an order of spins or orbitals brings, so the crystal may be unstable against one.", "The values with spin–orbit coupling rest on a further run, with no atom moved. All the others leave it out.", "The hull is built from a list of measured and predicted phases of these elements, in the same method. Most of those were relaxed by a learned potential and then loosely by DFT, which in a few left the potential's cell as it was.", "A label such as Te1 counts that element's sites, in the structure's order.", "Our list of phases has no other structure of this formula, so none was compared.", "The gap in r²SCAN+rVV10 is typically 20 to 30% too narrow, by our tests.", "With spin–orbit coupling a gap in r²SCAN+rVV10 is usually too narrow, so it needn't be nearer the real one than the gap without."], "values": {"formation_energy_eV_per_atom": -0.576, "energy_above_hull_meV_per_atom": 23, "cohesive_energy_eV_per_atom": 2.61, "band_gap_eV": 1.31, "gap_is_direct": true, "least_direct_gap_eV": 1.31, "density_g_per_cm3": 5.73, "volume_Å3_per_atom": 29.58, "magnetic_order": "none", "formation_energy_with_spin_orbit_eV_per_atom": -0.569, "band_gap_with_spin_orbit_eV": 1.1, "least_direct_gap_with_spin_orbit_eV": 1.1, "dimensions_of_bonding": 3, "is_polar": true, "nearest_neighbours_Å": {"Zn–Se": 2.46, "Zn–Te": 2.63, "Cd–Se": 2.67}, "neighbours": {"Cd": "1 Se at 2.67 Å and 3 Te (2 at 2.80 and 1 at 2.83 Å) [CdSeTe₃ tetrahedron, angles 105 to 115°]", "Zn": "1 Se at 2.46 Å and 3 Te (2 at 2.63 and 1 at 2.64 Å) [ZnSeTe₃ tetrahedron, angles 105 to 113°]", "Te1": "2 Zn at 2.64 Å and 2 Cd at 2.83 Å", "Te2": "2 Zn at 2.63 Å and 2 Cd at 2.80 Å", "Se": "2 Zn at 2.46 Å and 2 Cd at 2.67 Å"}, "lowest_mixture_of_other_formulas": [{"formula": "CdTe", "space_group": "F-43m", "share_of_atoms": 0.5, "formation_energy_eV_per_atom": -0.517, "structure_is_from": "the Materials Project"}, {"formula": "ZnSe", "space_group": "F-43m", "share_of_atoms": 0.25, "formation_energy_eV_per_atom": -0.828, "structure_is_from": "the Materials Project"}, {"formula": "ZnTe", "space_group": "F-43m", "share_of_atoms": 0.25, "formation_energy_eV_per_atom": -0.534, "structure_is_from": "the Materials Project"}], "energy_above_that_mixture_meV_per_atom": 23}, "structure": {"cell": {"a": 13.68, "b": 6.223, "c": 6.215, "beta": 116.54}, "sites": [["Cd", "4c", 0.1208, 0, 0.8609], ["Zn", "4c", 0.12, 0.4766, 0.3829], ["Te", "2a", 0, 0.711, 0], ["Te", "4c", 0.2501, 0.2364, 0.2751], ["Se", "2b", 0, 0.2624, 0.5]], "relaxed_in": "r²SCAN+rVV10", "before_relaxation": {"source": "a calculated one from the Open Quantum Materials Database", "space_group": "C2", "cell": {"a": 13.892, "b": 6.289, "c": 6.284, "beta": 116.58}, "sites": [["Cd", "4c", 0.1207, 0, 0.8607], ["Zn", "4c", 0.1196, 0.478, 0.3818], ["Te", "2a", 0, 0.7129, 0], ["Te", "4c", 0.25, 0.238, 0.2748], ["Se", "2b", 0, 0.2638, 0.5]]}}, "notes_on_the_results": {"notes": ["Through its 3 Te and 1 Se, Cd shares corners with 4 Cd (Cd–Se/Te–Cd 101 to 105°) and 8 Zn. Through its 3 Te and 1 Se, Zn shares corners with 8 Cd and 4 Zn (Zn–Se/Te–Zn 113 to 116°).", "The formation energy is relative to hcp Cd, hcp Zn, trigonal Te and trigonal Se.", "No moments survive from a start with parallel spins.", "The band gap is direct, at Γ."]}, "run_times": {"relaxation_and_ground_state": ["The learned potential PET-MAD, first guess at the structure, which DFT may not use (8 atoms): 21 s on 4 vCPUs (AMD EPYC).", "r²SCAN+rVV10 single point, 3 runs (8 atoms): from 12 s (30 k-points) to 56 s (36 k-points, spin-polarised) on 4 vCPUs, summing to 91 s.", "r²SCAN+rVV10 relaxation (8 atoms, 36 k-points, 5 steps): 12 s on 4 vCPUs (AMD EPYC 9R45).", "r²SCAN+rVV10 single point with band energies, 2 runs (8 atoms, 36 k-points): 18 s (bands at 5 k-points) and 28 s (bands at 93 k-points) on 4 vCPUs (Intel Xeon).", "r²SCAN+rVV10+SOC single point with band energies, 2 runs (8 atoms, 30 k-points): 41 s (with a search for the band edges over many further k-points) and 44 s (bands at 10 k-points) on 4 vCPUs.", "Together these used 17 vCPU-minutes."]}}